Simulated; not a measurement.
{"material": "Si₀.₈₁₂₅Ge₀.₁₈₇₅/Si₀.₆₈₇₅Ge₀.₃₁₂₅ on Si₀.₇₅Ge₀.₂₅(001)", "family": "junctions of silicon, germanium and tin", "design": {"substrate": "Si0.75Ge0.25", "face": "001", "first": "Si0.8125Ge0.1875", "second": "Si0.6875Ge0.3125"}, "junction": "Si₀.₈₁₂₅Ge₀.₁₈₇₅/Si₀.₆₈₇₅Ge₀.₃₁₂₅ on Si₀.₇₅Ge₀.₂₅(001)", "substrate": "Si0.75Ge0.25", "face": "001", "method": "VASP. Each layer is strained to the substrate's lattice and relaxed in r²SCAN+rVV10. Its band edges are HSE06's, plus the shift that spin–orbit coupling gives the valence edge in r²SCAN. A superlattice of the two, relaxed in r²SCAN, lines them up. An alloy's conduction edge is the centre of its lowest unfolded valley. Its valence edge comes from the centre of its cell's three top levels, split again by the standard three-band formula, with its parents' calculated splitting under this strain and the cell's own strength of spin–orbit coupling.", "check_against_measurements": {"summary": "Against 19 measured junctions on (001), the barrier for holes missed by 0.10 eV on average, which passed narrowly. Most were measured by only one laboratory each, 17 have pure silicon as one side, and only three differ in tin, by up to 10%. The four barriers for electrons all join silicon to alloys with at most 35% germanium, so those in germanium-rich or tin alloys are unchecked, as are junctions of germanium with its tin alloys, the (110) face and the gaps.", "properties": {"barrier for holes": {"bar": "met", "least_change_taken_as_resolved": "0.2 eV"}, "barrier for electrons": {"bar": "missed, with only four measured junctions against the six needed, though those were 0.05 eV off on average", "least_change_taken_as_resolved": "0.2 eV"}}}, "limits": "The atoms are at rest and the interfaces abrupt. Each layer is taken as coherent and uniform, whether or not it could be grown so. This method's gaps are mostly too small, by up to about 0.3 eV in cubic III–V compounds, 0.5 in cubic II–VI ones and 0.9 in ZnO, so it can close a narrow gap that is really open. Against the centre of the top levels in cells of 256 atoms, in r²SCAN without spin–orbit coupling, an alloy's valence edge was mostly within 0.04 eV, but up to 0.12 too low in alloys of very unlike anions, whose highest, partly localised level lay up to 0.18 above it. The small cell also mixes the valleys, so the conduction edge can lie 0.3 eV above the cell's lowest level, and is then uncertain by about 0.1.", "definition": "A barrier is the step in energy that a carrier meets in passing from the first layer into the second, as the mean of the superlattice's two interfaces. For electrons it is the second layer's conduction edge less the first's, and for holes the first layer's valence edge less the second's.", "barriers_eV": {"HSE06": {"electrons": 0.108, "holes": -0.086}, "HSE06 with spin–orbit coupling": {"electrons": 0.108, "holes": -0.106}}, "alignment_as_calculated": "of type II, with electrons in the first layer and holes in the second, whose edges lie 0.90 eV apart, though its smaller barrier is near enough to zero for the method's error to change the type", "first_layer": {"material": "Si0.8125Ge0.1875", "cell": "one special quasirandom structure of 32 atoms", "unstrained_a_by_Vegards_law_A": 5.473, "mean_strain_in_plane_percent": 0.24, "strain_along_growth_axis_percent": -0.35, "mean_tensile_stress_in_plane_GPa": 0.6, "mean_bond_lengths_A": {"Ge–Ge": 2.434, "Si–Ge": 2.391, "Si–Si": 2.359}, "band_gap_eV": {"HSE06": 1.032, "HSE06 with spin–orbit coupling": 1.007}, "HSE06_valleys_above_conduction_edge_eV": {"Δ": [0.07, 0.07, 0.0], "X": [0.16, 0.16, 0.12], "L": [0.88, 0.87, 0.87, 0.88], "Γ": [2.14]}, "splitting_of_top_two_valence_bands_from_its_parents_under_this_strain_eV": 0.022, "small_cells_own_highest_level_above_the_valence_edge_eV": 0.002, "structure_before_relaxing": {"cell_A": [[7.758, 0.0, 0.0], [0.0, 7.758, 0.0], [0.0, 0.0, 10.922]], "symbols": ["Si", "Si", "Si", "Si", "Si", "Si", "Ge", "Si", "Si", "Ge", "Si", "Si", "Si", "Si", "Si", "Si", "Si", "Ge", "Ge", "Si", "Si", "Si", "Si", "Ge", "Si", "Si", "Si", "Si", "Si", "Si", "Si", "Ge"], "positions_A": [[0.0, 0.0, 0.683], [1.94, 0.0, 2.048], [1.94, 1.94, 3.413], [0.0, 1.94, 4.778], [0.0, 0.0, 6.143], [1.94, 0.0, 7.509], [1.94, 1.94, 8.874], [0.0, 1.94, 10.239], [0.0, 3.879, 0.683], [1.94, 3.879, 2.048], [1.94, 5.819, 3.413], [0.0, 5.819, 4.778], [0.0, 3.879, 6.143], [1.94, 3.879, 7.509], [1.94, 5.819, 8.874], [0.0, 5.819, 10.239], [3.879, 0.0, 0.683], [5.819, 0.0, 2.048], [5.819, 1.94, 3.413], [3.879, 1.94, 4.778], [3.879, 0.0, 6.143], [5.819, 0.0, 7.509], [5.819, 1.94, 8.874], [3.879, 1.94, 10.239], [3.879, 3.879, 0.683], [5.819, 3.879, 2.048], [5.819, 5.819, 3.413], [3.879, 5.819, 4.778], [3.879, 3.879, 6.143], [5.819, 3.879, 7.509], [5.819, 5.819, 8.874], [3.879, 5.819, 10.239]]}, "structure_after_relaxing": {"cell_A": [[7.758, 0.0, 0.0], [0.0, 7.758, 0.0], [0.0, 0.0, 10.908]], "symbols": ["Si", "Si", "Si", "Si", "Si", "Si", "Ge", "Si", "Si", "Ge", "Si", "Si", "Si", "Si", "Si", "Si", "Si", "Ge", "Ge", "Si", "Si", "Si", "Si", "Ge", "Si", "Si", "Si", "Si", "Si", "Si", "Si", "Ge"], "positions_A": [[0.023, -0.006, 0.662], [1.932, -0.001, 2.056], [1.936, 1.916, 3.433], [0.024, 1.939, 4.801], [-0.003, -0.007, 6.13], [1.933, -0.028, 7.475], [1.914, 1.944, 8.838], [-0.024, 1.94, 10.235], [-0.023, 3.887, 0.662], [1.933, 3.879, 2.056], [1.936, 5.842, 3.432], [-0.003, 5.818, 4.776], [0.005, 3.885, 6.13], [1.933, 3.907, 7.475], [1.915, 5.815, 8.837], [0.003, 5.819, 10.209], [3.855, -0.007, 0.701], [5.825, -0.029, 2.039], [5.821, 1.964, 3.434], [3.855, 1.939, 4.803], [3.883, -0.008, 6.141], [5.827, -0.0, 7.49], [5.843, 1.936, 8.84], [3.905, 1.94, 10.239], [3.902, 3.888, 0.702], [5.825, 3.908, 2.041], [5.822, 5.796, 3.432], [3.882, 5.818, 4.777], [3.875, 3.886, 6.141], [5.827, 3.879, 7.49], [5.843, 5.823, 8.838], [3.875, 5.819, 10.209]]}}, "second_layer": {"material": "Si0.6875Ge0.3125", "cell": "one special quasirandom structure of 32 atoms", "unstrained_a_by_Vegards_law_A": 5.5, "mean_strain_in_plane_percent": -0.25, "strain_along_growth_axis_percent": -0.05, "mean_tensile_stress_in_plane_GPa": -0.2, "mean_bond_lengths_A": {"Ge–Ge": 2.427, "Si–Ge": 2.391, "Si–Si": 2.355}, "band_gap_eV": {"HSE06": 1.054, "HSE06 with spin–orbit coupling": 1.009}, "HSE06_valleys_above_conduction_edge_eV": {"Δ": [0.01, 0.01, 0.0], "X": [0.11, 0.1, 0.1], "L": [0.69, 0.71, 0.71, 0.7], "Γ": [2.05]}, "splitting_of_top_two_valence_bands_from_its_parents_under_this_strain_eV": 0.022, "small_cells_own_highest_level_above_the_valence_edge_eV": -0.0, "structure_before_relaxing": {"cell_A": [[7.758, 0.0, 0.0], [0.0, 7.758, 0.0], [0.0, 0.0, 11.026]], "symbols": ["Si", "Si", "Ge", "Si", "Ge", "Si", "Si", "Si", "Si", "Si", "Si", "Si", "Si", "Ge", "Si", "Si", "Ge", "Si", "Ge", "Si", "Si", "Si", "Si", "Si", "Si", "Ge", "Ge", "Ge", "Ge", "Ge", "Si", "Si"], "positions_A": [[0.0, 0.0, 0.689], [1.94, 0.0, 2.067], [1.94, 1.94, 3.446], [0.0, 1.94, 4.824], [0.0, 0.0, 6.202], [1.94, 0.0, 7.581], [1.94, 1.94, 8.959], [0.0, 1.94, 10.337], [0.0, 3.879, 0.689], [1.94, 3.879, 2.067], [1.94, 5.819, 3.446], [0.0, 5.819, 4.824], [0.0, 3.879, 6.202], [1.94, 3.879, 7.581], [1.94, 5.819, 8.959], [0.0, 5.819, 10.337], [3.879, 0.0, 0.689], [5.819, 0.0, 2.067], [5.819, 1.94, 3.446], [3.879, 1.94, 4.824], [3.879, 0.0, 6.202], [5.819, 0.0, 7.581], [5.819, 1.94, 8.959], [3.879, 1.94, 10.337], [3.879, 3.879, 0.689], [5.819, 3.879, 2.067], [5.819, 5.819, 3.446], [3.879, 5.819, 4.824], [3.879, 3.879, 6.202], [5.819, 3.879, 7.581], [5.819, 5.819, 8.959], [3.879, 5.819, 10.337]]}, "structure_after_relaxing": {"cell_A": [[7.758, 0.0, 0.0], [0.0, 7.758, 0.0], [0.0, 0.0, 10.995]], "symbols": ["Si", "Si", "Ge", "Si", "Ge", "Si", "Si", "Si", "Si", "Si", "Si", "Si", "Si", "Ge", "Si", "Si", "Ge", "Si", "Ge", "Si", "Si", "Si", "Si", "Si", "Si", "Ge", "Ge", "Ge", "Ge", "Ge", "Si", "Si"], "positions_A": [[0.004, 0.001, 0.677], [1.908, -0.02, 2.052], [1.936, 1.939, 3.425], [0.005, 1.955, 4.83], [0.007, -0.003, 6.208], [1.96, 0.004, 7.595], [1.933, 1.915, 8.959], [0.007, 1.926, 10.313], [0.027, 3.879, 0.646], [1.938, 3.899, 2.03], [1.911, 5.819, 3.403], [0.029, 5.802, 4.81], [0.005, 3.882, 6.16], [1.907, 3.876, 7.59], [1.937, 5.844, 8.953], [0.003, 5.833, 10.308], [3.875, -0.004, 0.684], [5.85, 0.004, 2.032], [5.823, 1.913, 3.449], [3.874, 1.904, 4.825], [3.872, 0.021, 6.228], [5.799, 0.001, 7.591], [5.825, 1.92, 8.964], [3.872, 1.956, 10.294], [3.85, 3.883, 0.65], [5.818, 3.874, 2.008], [5.849, 5.843, 3.424], [3.85, 5.857, 4.803], [3.876, 3.858, 6.178], [5.853, 3.88, 7.584], [5.822, 5.84, 8.958], [3.876, 5.802, 10.288]]}}, "superlattice_before_relaxing": {"cell_A": [[7.758, 0.0, 0.0], [0.0, 7.758, 0.0], [0.0, 0.0, 32.854]], "symbols": ["Si", "Si", "Si", "Si", "Si", "Si", "Ge", "Si", "Si", "Ge", "Si", "Si", "Si", "Si", "Si", "Si", "Si", "Ge", "Ge", "Si", "Si", "Si", "Si", "Ge", "Si", "Si", "Si", "Si", "Si", "Si", "Si", "Ge", "Si", "Si", "Si", "Si", "Si", "Ge", "Si", "Si", "Si", "Ge", "Ge", "Si", "Si", "Si", "Si", "Si", "Si", "Si", "Ge", "Si", "Ge", "Si", "Si", "Si", "Si", "Si", "Si", "Si", "Si", "Ge", "Si", "Si", "Ge", "Si", "Ge", "Si", "Si", "Si", "Si", "Si", "Si", "Ge", "Ge", "Ge", "Ge", "Ge", "Si", "Si", "Si", "Si", "Ge", "Si", "Si", "Si", "Si", "Si", "Ge", "Si", "Ge", "Si", "Si", "Ge", "Ge", "Ge"], "positions_A": [[0.023, 7.752, 0.662], [1.932, 7.758, 2.056], [1.936, 1.916, 3.433], [0.024, 1.939, 4.801], [7.755, 7.751, 6.13], [1.933, 7.731, 7.475], [1.914, 1.944, 8.838], [7.734, 1.94, 10.235], [7.735, 3.887, 0.662], [1.933, 3.879, 2.056], [1.936, 5.842, 3.432], [7.756, 5.818, 4.776], [0.005, 3.885, 6.13], [1.933, 3.907, 7.475], [1.915, 5.815, 8.837], [0.003, 5.819, 10.209], [3.855, 7.751, 0.701], [5.825, 7.729, 2.039], [5.821, 1.964, 3.434], [3.855, 1.939, 4.803], [3.883, 7.751, 6.141], [5.827, 7.758, 7.49], [5.843, 1.936, 8.84], [3.905, 1.94, 10.239], [3.902, 3.888, 0.702], [5.825, 3.908, 2.041], [5.822, 5.796, 3.432], [3.882, 5.818, 4.777], [3.875, 3.886, 6.141], [5.827, 3.879, 7.49], [5.843, 5.823, 8.838], [3.875, 5.819, 10.209], [0.023, 7.752, 11.569], [1.932, 7.758, 12.963], [1.936, 1.916, 14.341], [0.024, 1.939, 15.708], [7.735, 3.887, 11.57], [1.933, 3.879, 12.964], [1.936, 5.842, 14.34], [7.756, 5.818, 15.683], [3.855, 7.751, 11.609], [5.825, 7.729, 12.947], [5.821, 1.964, 14.342], [3.855, 1.939, 15.71], [3.902, 3.888, 11.609], [5.825, 3.908, 12.948], [5.822, 5.796, 14.34], [3.882, 5.818, 15.684], [0.004, 0.001, 17.039], [1.908, 7.738, 18.413], [1.936, 1.939, 19.786], [0.005, 1.955, 21.192], [0.007, 7.755, 22.569], [1.96, 0.004, 23.957], [1.933, 1.915, 25.32], [0.007, 1.926, 26.674], [0.027, 3.879, 17.007], [1.938, 3.899, 18.391], [1.911, 5.819, 19.765], [0.029, 5.802, 21.171], [0.005, 3.882, 22.521], [1.907, 3.876, 23.952], [1.937, 5.844, 25.314], [0.003, 5.833, 26.669], [3.875, 7.754, 17.045], [5.85, 0.004, 18.394], [5.823, 1.913, 19.81], [3.874, 1.904, 21.187], [3.872, 0.021, 22.589], [5.799, 0.001, 23.953], [5.825, 1.92, 25.325], [3.872, 1.956, 26.655], [3.85, 3.883, 17.012], [5.818, 3.874, 18.37], [5.849, 5.843, 19.786], [3.85, 5.857, 21.165], [3.876, 3.858, 22.54], [5.853, 3.88, 23.946], [5.822, 5.84, 25.319], [3.876, 5.802, 26.649], [0.004, 0.001, 28.034], [1.908, 7.738, 29.408], [1.936, 1.939, 30.781], [0.005, 1.955, 32.187], [0.027, 3.879, 28.002], [1.938, 3.899, 29.386], [1.911, 5.819, 30.76], [0.029, 5.802, 32.166], [3.875, 7.754, 28.04], [5.85, 0.004, 29.389], [5.823, 1.913, 30.805], [3.874, 1.904, 32.182], [3.85, 3.883, 28.007], [5.818, 3.874, 29.365], [5.849, 5.843, 30.781], [3.85, 5.857, 32.159]]}, "superlattice_after_relaxing": {"cell_A": [[7.758, 0.0, 0.0], [0.0, 7.758, 0.0], [0.0, 0.0, 32.854]], "symbols": ["Si", "Si", "Si", "Si", "Si", "Si", "Ge", "Si", "Si", "Ge", "Si", "Si", "Si", "Si", "Si", "Si", "Si", "Ge", "Ge", "Si", "Si", "Si", "Si", "Ge", "Si", "Si", "Si", "Si", "Si", "Si", "Si", "Ge", "Si", "Si", "Si", "Si", "Si", "Ge", "Si", "Si", "Si", "Ge", "Ge", "Si", "Si", "Si", "Si", "Si", "Si", "Si", "Ge", "Si", "Ge", "Si", "Si", "Si", "Si", "Si", "Si", "Si", "Si", "Ge", "Si", "Si", "Ge", "Si", "Ge", "Si", "Si", "Si", "Si", "Si", "Si", "Ge", "Ge", "Ge", "Ge", "Ge", "Si", "Si", "Si", "Si", "Ge", "Si", "Si", "Si", "Si", "Si", "Ge", "Si", "Ge", "Si", "Si", "Ge", "Ge", "Ge"], "positions_A": [[0.041, 7.753, 0.669], [1.937, 7.762, 2.07], [1.939, 1.917, 3.443], [0.023, 1.939, 4.8], [7.754, 7.749, 6.124], [1.933, 7.73, 7.466], [1.914, 1.943, 8.83], [7.732, 1.939, 10.225], [7.746, 3.887, 0.674], [1.942, 3.876, 2.064], [1.941, 5.841, 3.435], [7.753, 5.819, 4.767], [0.002, 3.887, 6.124], [1.932, 3.907, 7.466], [1.915, 5.815, 8.829], [0.001, 5.82, 10.198], [3.84, 7.777, 0.688], [5.823, 7.733, 2.023], [5.821, 1.965, 3.429], [3.858, 1.939, 4.804], [3.885, 7.75, 6.138], [5.827, 7.757, 7.484], [5.844, 1.936, 8.83], [3.907, 1.939, 10.231], [3.894, 3.866, 0.682], [5.819, 3.904, 2.027], [5.818, 5.796, 3.419], [3.885, 5.818, 4.775], [3.878, 3.887, 6.138], [5.827, 3.88, 7.484], [5.843, 5.822, 8.829], [3.877, 5.819, 10.201], [0.02, 7.751, 11.557], [1.929, 7.756, 12.945], [1.931, 1.914, 14.315], [0.035, 1.939, 15.701], [7.733, 3.887, 11.554], [1.928, 3.879, 12.947], [1.929, 5.842, 14.317], [7.766, 5.817, 15.685], [3.857, 7.75, 11.602], [5.827, 7.727, 12.945], [5.826, 1.969, 14.336], [3.842, 1.957, 15.68], [3.903, 3.888, 11.602], [5.83, 3.908, 12.938], [5.828, 5.79, 14.338], [3.87, 5.799, 15.654], [0.005, -0.002, 17.039], [1.905, 7.733, 18.422], [1.936, 1.935, 19.797], [0.004, 1.954, 21.2], [0.006, 7.756, 22.578], [1.959, 0.004, 23.964], [1.933, 1.915, 25.327], [0.007, 1.924, 26.68], [0.039, 3.88, 17.033], [1.94, 3.903, 18.418], [1.91, 5.822, 19.782], [0.026, 5.804, 21.181], [0.004, 3.882, 22.528], [1.906, 3.876, 23.959], [1.936, 5.845, 25.321], [0.003, 5.836, 26.674], [3.874, 7.749, 17.051], [5.852, 0.004, 18.399], [5.822, 1.912, 19.818], [3.874, 1.902, 21.196], [3.873, 0.022, 22.6], [5.799, 0.001, 23.961], [5.825, 1.918, 25.332], [3.872, 1.956, 26.66], [3.837, 3.886, 17.026], [5.815, 3.873, 18.376], [5.849, 5.843, 19.792], [3.851, 5.859, 21.176], [3.876, 3.858, 22.548], [5.853, 3.88, 23.954], [5.822, 5.842, 25.326], [3.875, 5.803, 26.654], [0.005, 0.001, 28.044], [1.91, 7.741, 29.42], [1.937, 1.951, 30.788], [0.007, 1.944, 32.2], [0.026, 3.879, 28.0], [1.935, 3.897, 29.378], [1.91, 5.807, 30.755], [0.037, 5.815, 32.171], [3.874, 7.755, 28.046], [5.848, 0.005, 29.396], [5.823, 1.915, 30.814], [3.873, 1.938, 32.193], [3.851, 3.882, 28.009], [5.821, 3.874, 29.367], [5.85, 5.842, 30.787], [3.842, 5.825, 32.161]]}, "run_times": ["r²SCAN+rVV10 relaxation of a strained layer in VASP, 2 runs (32 atoms): 953 to 1,144 s each on 16 vCPUs (AMD EPYC).", "r²SCAN and HSE06 levels of a strained layer in VASP, 2 runs (32 atoms): 538 to 1,351 s each on 16 vCPUs (AMD EPYC).", "r²SCAN levels of a strained layer, without and with spin–orbit coupling, in VASP, 2 runs (32 atoms): 426 to 478 s each on 16 vCPUs (AMD EPYC).", "r²SCAN relaxation of the superlattice in VASP (96 atoms): 401 s on 60 vCPUs (AMD EPYC)."]}